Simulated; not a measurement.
{"formula": "Mo2B", "space_group": "I4/mcm", "property": "orbital make-up of the electronic states", "method": {"name": "r²SCAN, with Löwdin's projections of the states", "program": "our DFT code", "known_error": "In our tests on 61 crystals, our DFT code and VASP agreed within 0.05 eV on a centre and 1 point on a share nine times in ten, but another choice of orbitals often changes a share by 10 to 60% of itself, and typically moves a centre by 0.1 eV, or by 0.3 for an early metal's d and 0.7 for a metal's p."}, "notes": ["Our DFT code projects the states on free atoms' orbitals, made orthogonal by Löwdin's method, and our own script averages over energy, so counts and shares are approximate.", "A shell's centre is the mean energy of the middle 80% of its filled states, over all its element's atoms, and its marks are the means around their 10% and 90% points. Its count includes its share of the bonds, so a formally empty shell has one too.", "Energies are from the Fermi level, and states are counted down to −17 eV. A shell may have gaps between its marks, so its centre is a mean and needn't be a level. Weight in a distant band can pull a mark far out, and the centre too.", "Densities of states are of both spins, and are converged to about 5%, except beside narrow peaks and in dips. Those at the Fermi level are averaged over about 0.1 eV, so beside a steep edge they take in its tail.", "The rest of the states lies in shells that aren't named, such as most elements' outer s, or in no orbital, as between the atoms. Most metals' empty p shells aren't projected on, so their neighbours' counts and shares take in part of that weight."], "caution": "The crystal's structure or ground state is in some doubt; see the notes after the results.", "structure": {"cell": {"a": 5.539, "c": 4.748}, "sites": [["Mo", "8h", 0.1695, 0.6695, 0], ["B", "4a", 0, 0, 0.25]], "relaxed_in": "r²SCAN", "starting_structure": "a measured one from the Crystallography Open Database"}, "values": {"filled_shells": {"Mo 4d": {"electrons_per_atom": 5.1, "centre_eV": -3.15, "lower_mark_eV": -6.1, "upper_mark_eV": -0.8}, "B 2p": {"electrons_per_atom": 2.4, "centre_eV": -4.17, "lower_mark_eV": -7.1, "upper_mark_eV": -2.0}}, "states_at_the_fermi_level_per_eV_per_atom": 0.66, "mean_states_per_eV_per_atom_in_ranges_from_the_fermi_level": {"−1.5 to 0 eV": 0.5, "−0.3 to 0 eV": 0.64, "0 to 0.3 eV": 0.66, "0 to 1.5 eV": 0.58}, "shares_at_the_fermi_level_percent": {"Mo 4d": 88, "B 2p": 5, "the rest": 6}, "states_at_the_fermi_level_per_eV_per_atom_of_its_element": {"Mo 4d": 0.87, "B 2p": 0.1}}, "ground_state": {"method": "r²SCAN", "program": "our DFT code", "energy_above_hull_meV_per_atom": 24, "magnetic_order": "none"}, "notes_on_the_results": {"notes": ["Within 1.5 eV of the Fermi level the density of states, per eV and atom and averaged over about 0.1 eV, is highest (0.69) at the upper end of that range. Within 1.5 eV of the Fermi level it is lowest (0.29) at −0.60 eV.", "The remaining notes are on the crystal's structure and ground state.", "Learned potentials relaxed some other structures of this formula and put them higher, and DFT didn't calculate them, so one may still be lower."]}, "run_times": {"this_property": ["Our DFT code, r²SCAN single point with density of states (6 atoms, 10×10×10 k-mesh, 18×18×18 k-mesh for the density of states): 9 s on 16 vCPUs (Intel Xeon)."]}}